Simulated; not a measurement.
{"material": "Hf₃Si₂ on c-BN(001)", "family": "contacts to nitride semiconductors", "design": {"semiconductor": "c-BN", "face": "(001)", "contact": "Hf3Si2"}, "name": "Hf₃Si₂ on c-BN(001)", "semiconductor": "c-BN", "semiconductor_face": "(001)", "contact": "Hf3Si2", "contact_structure": "U₃Si₂ type", "contact_space_group": "P4/mbm", "spin": "none, so any magnetic order is left out", "terminating_element": null, "segregated_element": null, "method": "Periodic cells of alternating semiconductor and contact, each with two interfaces and its own orientation of the contact, which takes the strain. The learned potential PET-MAD chose each cell's endings and arrangement. Our DFT code then relaxed all but the semiconductor's middle in r²SCAN (PAW, 480 eV). A barrier joins r²SCAN's Fermi level to the bulk's HSE06 band edges through the electrostatic potential in that middle, with spin–orbit coupling in the valence edge. It and the interface energy are means of the cell's two interfaces. The interface energy is against the bulk semiconductor and the strained contact, whose strain energy is the learned potential's, at the chemical potentials given, which are in the middle of any range that is left free, and against the pure element for any added atoms. That with no reservoir has each cell at the potentials that favour it least, of those that the two crystals allow. A relaxation has settled once its forces are under 0.12 eV/Å and the next step promises under 0.03 eV, or once they are under 0.35 eV/Å and two steps have gained under 0.03 eV.", "check_against_measurements": {"summary": "This method failed its comparison with measurements on such contacts. Against published electron barriers of 13 contacts on GaN and AlN, it was 1.16 eV off (root mean square), though studies of n-type and p-type layers differ by more than that among themselves. Within one study, the difference between two contacts was 1.00 eV off, which is worse than the 0.42 eV of predicting none. AlGaN₂, BN, most compounds and interface energies are unchecked. That comparison came before the search was made to favour stoichiometric faces, and a rerun of most of its cases was still worse than predicting none. The calculated gaps of GaN and AlN are 3.15 and 5.61 eV, against a measured 3.43 (Liu et al., MRS Proceedings) and 6.02 (Physical Review B 82, 075208, 2010). So these values are this method's, and aren't known to be a real contact's.", "properties": {}}, "notes": ["every interface is clean and at 0 K; the search lets the outer 3 to 4 Å of each crystal mix, which for a reactive metal can take up most or all of the contact, as that may be only 11 Å thick", "the search is short and can miss the lowest arrangement, and the barriers have no image lowering or band bending", "the k-mesh is shifted to leave out the zone's centre, so states at a band's very edge aren't sampled; a negative barrier means that the Fermi level lies in the band, and its size is rough", "VASP supplied the band edges' small steps from the k-mesh to the true extrema, and the spin–orbit shift", "in choosing the cells, any more or less N than a stoichiometric face has was priced at whichever end of the semiconductor's range of chemical potentials favours it least"], "electron_barrier_eV": 3.29, "hole_barrier_eV": 2.49, "hse06_band_gap_eV": 5.78, "interface_energy_J_per_m2": 3.12, "interface_energy_with_no_reservoir_J_per_m2": 3.92, "values_are": "means over the cells", "cells_without_a_result": 0, "barrier_standard_error_eV": 0.32, "barrier_standard_error_is": "from the difference between a cell's two interfaces", "chemical_potentials_against_the_elements_eV": {"B": -1.32, "N": -1.32, "Hf": -0.7, "Si": -1.05}, "cells": [{"contact_face": "(001)", "contact_strains_percent": [3.2, 3.2], "area_angstrom2": 52.2, "formula": "B74Hf28N78Si17", "electron_barrier_eV": 3.33, "hole_barrier_eV": 2.45, "interface_energy_J_per_m2": 2.48, "k_mesh": [4, 4, 1], "largest_force_eV_per_angstrom": 0.192, "relaxation_settled": true, "thickest_mixed_layer_angstrom": 0.0, "contact_atoms": 45, "contact_atoms_over_3.6_angstrom_from_the_semiconductors": 27, "structure_from_the_learned_potential": {"lattice_angstrom": [[5.11, 5.11, 0.0], [-5.11, 5.11, 0.0], [-0.421, 2.329, 33.821]], "species": ["Si", "Hf", "Hf", "Si", "Si", "Si", "Hf", "Hf", "Hf", "Hf", "B", "N", "N", "N", "N", "N", "N", "N", "B", "B", "B", "B", "B", "B", "B", "B", "N", "N", "N", "N", "N", "N", "N", "N", "B", "B", "B", "B", "B", "B", "B", "B", "N", "N", "N", "N", "N", "N", "N", "N", "B", "B", "B", "B", "B", "B", "B", "B", "N", "N", "N", "N", "N", "N", "N", "N", "B", "B", "B", "B", "B", "B", "B", "B", "N", "N", "N", "N", "N", "N", "N", "N", "B", "B", "B", "B", "B", "B", "B", "B", "N", "N", "N", "N", "N", "N", "N", "N", "B", "B", "B", "B", "B", "B", "B", "B", "N", "N", "N", "N", "N", "N", "N", "N", "B", "B", "B", "B", "B", "B", "B", "B", "N", "N", "N", "N", "N", "N", "N", "N", "B", "B", "B", "B", "B", "B", "B", "B", "N", "N", "N", "N", "N", "N", "N", "N", "B", "B", "B", "B", "B", "B", "B", "B", "N", "N", "N", "N", "N", "N", "N", "B", "Si", "Hf", "Hf", "Hf", "Hf", "Si", "Si", "Si", "Hf", "Si", "Hf", "Hf", "Hf", "Hf", "Hf", "Si", "Si", "Si", "Si", "Hf", "Hf", "Hf", "Hf", "Hf", "Hf", "Si", "Si", "Si", "Si", "Hf", "Hf", "Hf", "Hf", "Hf", "Hf"], "cartesian_positions_angstrom": [[-3.47, 5.235, -11.615], [-0.826, 3.863, -11.6], [-0.854, 9.0, -11.472], [1.74, 2.627, -11.422], [0.44, 6.458, -11.39], [2.996, 6.428, -11.361], [-3.293, 3.364, -9.738], [-1.727, 6.24, -9.571], [0.047, 1.33, -9.411], [1.587, 4.58, -9.286], [-0.903, 3.796, -9.156], [-0.333, 5.011, -8.492], [-3.322, 5.159, -8.443], [-1.239, 2.688, -8.159], [3.814, 5.143, -8.155], [1.263, 2.704, -8.112], [-1.3, 7.558, -8.099], [1.282, 7.546, -8.074], [-0.008, 7.615, -7.314], [2.544, 7.646, -7.277], [2.554, 2.574, -7.281], [0.022, 2.633, -7.215], [2.652, 5.126, -7.155], [-2.781, 5.127, -7.12], [0.094, 5.103, -7.117], [4.804, 5.092, -7.105], [-2.563, 3.859, -6.34], [-0.01, 8.949, -6.34], [-0.013, 1.285, -6.328], [-2.573, 6.379, -6.32], [2.577, 6.405, -6.299], [0.006, 6.367, -6.313], [2.575, 3.828, -6.298], [0.02, 3.854, -6.273], [1.282, 6.392, -5.405], [1.254, 8.956, -5.41], [-1.276, 6.372, -5.403], [1.261, 1.277, -5.399], [-1.284, 3.851, -5.391], [-1.286, 8.935, -5.392], [1.305, 3.833, -5.388], [3.821, 6.407, -5.378], [1.278, 7.678, -4.521], [-1.272, 7.661, -4.513], [-3.839, 5.116, -4.509], [1.287, 2.551, -4.506], [-1.276, 2.569, -4.498], [1.291, 5.109, -4.505], [-1.28, 5.113, -4.497], [3.838, 5.113, -4.503], [5.11, 5.11, -3.605], [0.009, 2.557, -3.604], [-2.558, 2.557, -3.606], [-2.557, 5.109, -3.606], [2.56, 2.552, -3.602], [2.56, 5.112, -3.603], [0.009, 5.112, -3.606], [0.006, 7.663, -3.607], [0.0, 1.278, -2.71], [0.0, 3.832, -2.71], [-2.555, 3.832, -2.71], [-2.555, 6.387, -2.71], [2.555, 3.832, -2.71], [2.555, 6.387, -2.71], [0.0, 6.387, -2.71], [0.0, 8.942, -2.71], [-3.832, 3.832, -1.807], [1.278, 1.278, -1.807], [3.832, 6.387, -1.807], [-1.278, 3.832, -1.807], [-1.278, 6.387, -1.807], [3.832, 3.832, -1.807], [1.278, 3.832, -1.807], [1.278, 6.387, -1.807], [-3.832, 5.11, -0.903], [1.278, 2.555, -0.903], [-1.278, 2.555, -0.903], [-1.278, 5.11, -0.903], [-1.278, 7.665, -0.903], [3.832, 5.11, -0.903], [1.278, 5.11, -0.903], [1.278, 7.665, -0.903], [-2.555, 2.555, 0.0], [-2.555, 5.11, 0.0], [5.11, 5.11, 0.0], [0.0, 2.555, 0.0], [0.0, 5.11, 0.0], [0.0, 7.665, 0.0], [2.555, 2.555, 0.0], [2.555, 5.11, 0.0], [-2.555, 3.832, 0.903], [-2.555, 6.387, 0.903], [0.0, 1.278, 0.903], [0.0, 3.832, 0.903], [0.0, 6.387, 0.903], [0.0, 8.942, 0.903], [2.555, 3.832, 0.903], [2.555, 6.387, 0.903], [3.832, 6.387, 1.807], [-1.278, 3.832, 1.807], [-3.832, 3.832, 1.807], [1.278, 1.278, 1.807], [1.278, 3.832, 1.807], [1.278, 6.387, 1.807], [-1.278, 6.387, 1.807], [3.832, 3.832, 1.807], [-1.278, 2.555, 2.71], [-1.278, 5.11, 2.71], [-3.832, 5.11, 2.71], [1.278, 2.555, 2.71], [1.278, 5.11, 2.71], [1.278, 7.665, 2.71], [-1.278, 7.665, 2.71], [3.832, 5.11, 2.71], [5.111, 5.107, 3.6], [0.001, 2.549, 3.605], [2.554, 7.659, 3.604], [-2.55, 5.104, 3.601], [2.555, 2.56, 3.603], [2.553, 5.11, 3.605], [0.0, 5.12, 3.602], [0.002, 7.665, 3.601], [-0.003, 6.401, 4.51], [-2.544, 3.822, 4.51], [0.002, 3.832, 4.502], [0.001, 8.944, 4.509], [-2.551, 6.391, 4.507], [-0.004, 1.264, 4.516], [2.545, 3.831, 4.523], [2.549, 6.385, 4.525], [-1.272, 6.409, 5.393], [-3.819, 6.348, 5.388], [1.263, 6.408, 5.403], [-3.816, 3.848, 5.391], [-1.26, 3.828, 5.39], [3.82, 6.357, 5.401], [3.822, 3.845, 5.399], [1.261, 3.821, 5.4], [-1.258, 5.11, 6.292], [1.236, 5.114, 6.313], [1.275, 2.529, 6.315], [-3.813, 5.092, 6.325], [3.811, 5.091, 6.326], [1.273, 7.689, 6.339], [-1.257, 2.556, 6.334], [-1.273, 7.669, 6.346], [0.026, 2.245, 7.04], [-0.003, 7.968, 7.083], [-0.02, 5.225, 7.104], [-0.006, 10.165, 7.209], [-2.486, 5.092, 7.244], [2.451, 5.092, 7.283], [-2.541, 2.596, 7.294], [2.507, 2.573, 7.315], [2.369, 3.839, 8.087], [0.05, 1.234, 8.096], [2.455, 6.421, 8.11], [-2.456, 6.379, 8.152], [-2.376, 3.862, 8.169], [-0.0, 8.877, 8.219], [-0.104, 5.629, 8.463], [-1.324, 6.201, 9.156], [3.8, 6.357, 9.228], [-3.698, 5.144, 9.517], [1.013, 6.992, 9.734], [-0.694, 3.912, 9.752], [3.353, 3.618, 9.807], [1.27, 2.378, 11.432], [1.299, 4.937, 11.533], [-2.579, 3.634, 11.648], [-1.319, 6.223, 11.683], [0.089, 8.782, 11.716], [3.847, 6.221, 11.728], [3.009, 3.648, 13.387], [-0.442, 3.669, 13.387], [1.294, 6.991, 13.426], [-3.809, 5.454, 13.409], [-2.552, 3.666, 15.183], [1.288, 4.917, 15.201], [0.021, 8.776, 15.182], [1.286, 2.41, 15.2], [3.845, 6.216, 15.194], [-1.268, 6.218, 15.191], [3.052, 3.663, 16.987], [-0.472, 3.67, 16.985], [1.288, 7.01, 16.978], [-3.822, 5.425, 16.98], [-2.567, 3.658, 18.759], [1.291, 4.935, 18.782], [0.033, 8.766, 18.767], [1.29, 2.4, 18.781], [3.846, 6.223, 18.773], [-1.27, 6.222, 18.796], [3.069, 3.712, 20.56], [-0.501, 3.679, 20.548], [1.332, 7.032, 20.591], [-3.843, 5.382, 20.565]]}, "structure_relaxed_in_r2scan": {"lattice_angstrom": [[5.11, 5.11, 0.0], [-5.11, 5.11, 0.0], [-0.454, 2.306, 33.768]], "species": ["Si", "Hf", "Hf", "Si", "Si", "Si", "Hf", "Hf", "Hf", "Hf", "B", "N", "N", "N", "N", "N", "N", "N", "B", "B", "B", "B", "B", "B", "B", "B", "N", "N", "N", "N", "N", "N", "N", "N", "B", "B", "B", "B", "B", "B", "B", "B", "N", "N", "N", "N", "N", "N", "N", "N", "B", "B", "B", "B", "B", "B", "B", "B", "N", "N", "N", "N", "N", "N", "N", "N", "B", "B", "B", "B", "B", "B", "B", "B", "N", "N", "N", "N", "N", "N", "N", "N", "B", "B", "B", "B", "B", "B", "B", "B", "N", "N", "N", "N", "N", "N", "N", "N", "B", "B", "B", "B", "B", "B", "B", "B", "N", "N", "N", "N", "N", "N", "N", "N", "B", "B", "B", "B", "B", "B", "B", "B", "N", "N", "N", "N", "N", "N", "N", "N", "B", "B", "B", "B", "B", "B", "B", "B", "N", "N", "N", "N", "N", "N", "N", "N", "B", "B", "B", "B", "B", "B", "B", "B", "N", "N", "N", "N", "N", "N", "N", "B", "Si", "Hf", "Hf", "Hf", "Hf", "Si", "Si", "Si", "Hf", "Si", "Hf", "Hf", "Hf", "Hf", "Hf", "Si", "Si", "Si", "Si", "Hf", "Hf", "Hf", "Hf", "Hf", "Hf", "Si", "Si", "Si", "Si", "Hf", "Hf", "Hf", "Hf", "Hf", "Hf"], "cartesian_positions_angstrom": [[-3.44, 5.166, -11.65], [-0.759, 3.83, -11.613], [-0.763, 8.952, -11.598], [1.779, 2.616, -11.442], [0.502, 6.418, -11.45], [3.105, 6.406, -11.431], [-3.193, 3.279, -9.756], [-1.625, 6.24, -9.61], [0.089, 1.337, -9.401], [1.703, 4.597, -9.293], [-0.849, 3.808, -9.14], [-0.266, 5.003, -8.518], [-3.243, 5.157, -8.513], [-1.232, 2.696, -8.174], [3.772, 5.124, -8.194], [1.268, 2.698, -8.126], [-1.303, 7.544, -8.122], [1.281, 7.54, -8.09], [-0.015, 7.599, -7.332], [2.536, 7.658, -7.28], [2.55, 2.565, -7.295], [0.025, 2.644, -7.227], [2.575, 5.126, -7.145], [-2.756, 5.131, -7.174], [0.194, 5.099, -7.15], [4.766, 5.076, -7.136], [-2.56, 3.863, -6.36], [-0.018, 8.941, -6.365], [-0.019, 1.276, -6.353], [-2.588, 6.376, -6.339], [2.569, 6.415, -6.298], [0.016, 6.364, -6.321], [2.571, 3.826, -6.285], [0.024, 3.853, -6.28], [1.283, 6.408, -5.414], [1.252, 8.95, -5.441], [-1.282, 6.365, -5.439], [1.256, 1.272, -5.422], [-1.278, 3.862, -5.421], [-1.29, 8.924, -5.407], [1.299, 3.828, -5.396], [3.814, 6.407, -5.403], [1.272, 7.681, -4.522], [-1.277, 7.65, -4.525], [-3.846, 5.108, -4.526], [1.278, 2.549, -4.512], [-1.28, 2.572, -4.519], [1.286, 5.118, -4.506], [-1.285, 5.115, -4.512], [3.837, 5.114, -4.508], [5.106, 5.109, -3.611], [-0.002, 2.557, -3.613], [-2.559, 2.562, -3.614], [-2.563, 5.11, -3.616], [2.556, 2.546, -3.612], [2.555, 5.112, -3.609], [0.004, 5.112, -3.612], [-0.005, 7.663, -3.616], [0.0, 1.278, -2.71], [0.0, 3.832, -2.71], [-2.555, 3.832, -2.71], [-2.555, 6.387, -2.71], [2.555, 3.832, -2.71], [2.555, 6.387, -2.71], [0.0, 6.387, -2.71], [0.0, 8.942, -2.71], [-3.832, 3.832, -1.807], [1.278, 1.278, -1.807], [3.832, 6.387, -1.807], [-1.278, 3.832, -1.807], [-1.278, 6.387, -1.807], [3.832, 3.832, -1.807], [1.278, 3.832, -1.807], [1.278, 6.387, -1.807], [-3.832, 5.11, -0.903], [1.278, 2.555, -0.903], [-1.278, 2.555, -0.903], [-1.278, 5.11, -0.903], [-1.278, 7.665, -0.903], [3.832, 5.11, -0.903], [1.278, 5.11, -0.903], [1.278, 7.665, -0.903], [-2.555, 2.555, 0.0], [-2.555, 5.11, 0.0], [5.11, 5.11, 0.0], [0.0, 2.555, 0.0], [0.0, 5.11, 0.0], [0.0, 7.665, 0.0], [2.555, 2.555, 0.0], [2.555, 5.11, 0.0], [-2.555, 3.832, 0.903], [-2.555, 6.387, 0.903], [0.0, 1.278, 0.903], [0.0, 3.832, 0.903], [0.0, 6.387, 0.903], [0.0, 8.942, 0.903], [2.555, 3.832, 0.903], [2.555, 6.387, 0.903], [3.832, 6.387, 1.807], [-1.278, 3.832, 1.807], [-3.832, 3.832, 1.807], [1.278, 1.278, 1.807], [1.278, 3.832, 1.807], [1.278, 6.387, 1.807], [-1.278, 6.387, 1.807], [3.832, 3.832, 1.807], [-1.278, 2.555, 2.71], [-1.278, 5.11, 2.71], [-3.832, 5.11, 2.71], [1.278, 2.555, 2.71], [1.278, 5.11, 2.71], [1.278, 7.665, 2.71], [-1.278, 7.665, 2.71], [3.832, 5.11, 2.71], [5.108, 5.11, 3.613], [0.0, 2.55, 3.612], [2.554, 7.661, 3.611], [-2.551, 5.112, 3.612], [2.555, 2.554, 3.613], [2.552, 5.113, 3.615], [0.001, 5.108, 3.612], [-0.0, 7.672, 3.609], [0.001, 6.4, 4.509], [-2.552, 3.826, 4.506], [-0.003, 3.823, 4.508], [0.0, 8.948, 4.517], [-2.55, 6.391, 4.52], [-0.001, 1.271, 4.517], [2.548, 3.83, 4.515], [2.548, 6.389, 4.526], [-1.264, 6.398, 5.413], [-3.83, 6.381, 5.424], [1.263, 6.397, 5.419], [-3.818, 3.85, 5.405], [-1.275, 3.814, 5.409], [3.826, 6.38, 5.433], [3.816, 3.848, 5.415], [1.27, 3.82, 5.414], [-1.26, 5.101, 6.283], [1.246, 5.11, 6.303], [1.275, 2.543, 6.32], [-3.818, 5.096, 6.32], [3.811, 5.094, 6.327], [1.266, 7.689, 6.341], [-1.273, 2.551, 6.326], [-1.266, 7.671, 6.351], [0.018, 2.478, 7.205], [0.002, 7.933, 7.119], [-0.014, 5.081, 7.132], [-0.01, 10.199, 7.21], [-2.48, 5.104, 7.227], [2.462, 5.109, 7.272], [-2.536, 2.611, 7.285], [2.507, 2.581, 7.302], [2.375, 3.86, 8.091], [0.042, 1.217, 8.086], [2.477, 6.429, 8.099], [-2.462, 6.387, 8.141], [-2.396, 3.877, 8.17], [0.009, 8.854, 8.242], [-0.082, 5.7, 8.421], [-1.302, 6.202, 9.104], [3.826, 6.332, 9.209], [-3.668, 5.119, 9.46], [1.071, 6.925, 9.732], [-0.497, 3.887, 9.57], [3.328, 3.584, 9.816], [1.33, 2.299, 11.474], [1.324, 4.912, 11.555], [-2.492, 3.616, 11.588], [-1.255, 6.136, 11.625], [0.129, 8.738, 11.689], [3.885, 6.16, 11.7], [3.058, 3.588, 13.362], [-0.409, 3.597, 13.363], [1.343, 6.948, 13.404], [-3.741, 5.39, 13.372], [-2.498, 3.597, 15.145], [1.33, 4.868, 15.146], [0.058, 8.712, 15.136], [1.33, 2.323, 15.151], [3.891, 6.158, 15.166], [-1.224, 6.158, 15.178], [3.09, 3.596, 16.918], [-0.421, 3.594, 16.92], [1.328, 6.956, 16.906], [-3.785, 5.359, 16.926], [-2.505, 3.594, 18.67], [1.338, 4.889, 18.695], [0.054, 8.698, 18.686], [1.33, 2.329, 18.707], [3.886, 6.153, 18.685], [-1.219, 6.156, 18.661], [3.098, 3.648, 20.47], [-0.454, 3.643, 20.447], [1.357, 6.972, 20.478], [-3.78, 5.307, 20.451]]}}, {"contact_face": "(100)", "contact_strains_percent": [3.2, -1.3], "area_angstrom2": 52.2, "formula": "B69Hf21N70Si12", "electron_barrier_eV": 3.26, "hole_barrier_eV": 2.52, "interface_energy_J_per_m2": 3.77, "rough_electron_barriers_at_the_semiconductors_upper_and_lower_faces_from_the_field_in_its_middle_eV": [2.62, 3.9], "k_mesh": [4, 4, 1], "largest_force_eV_per_angstrom": 0.336, "relaxation_settled": true, "thickest_mixed_layer_angstrom": 0.7, "contact_atoms": 33, "contact_atoms_over_3.6_angstrom_from_the_semiconductors": 19, "structure_from_the_learned_potential": {"lattice_angstrom": [[5.11, 5.11, 0.0], [-5.11, 5.11, 0.0], [-4.317, -0.613, 28.05]], "species": ["Si", "Si", "Hf", "Hf", "Si", "Si", "Hf", "Hf", "N", "Hf", "B", "B", "B", "B", "N", "N", "N", "N", "N", "N", "N", "N", "B", "B", "B", "B", "B", "B", "B", "B", "N", "N", "N", "N", "N", "N", "N", "N", "B", "B", "B", "B", "B", "B", "B", "B", "N", "N", "N", "N", "N", "N", "N", "N", "B", "B", "B", "B", "B", "B", "B", "B", "N", "N", "N", "N", "N", "N", "N", "N", "B", "B", "B", "B", "B", "B", "B", "B", "N", "N", "N", "N", "N", "N", "N", "N", "B", "B", "B", "B", "B", "B", "B", "B", "N", "N", "N", "N", "N", "N", "N", "N", "B", "B", "B", "B", "B", "B", "B", "B", "N", "N", "N", "N", "N", "N", "N", "N", "B", "B", "B", "B", "B", "B", "B", "B", "N", "N", "N", "N", "N", "N", "N", "N", "B", "B", "B", "B", "B", "B", "B", "B", "N", "N", "N", "N", "N", "B", "Hf", "Hf", "Hf", "Hf", "Si", "Si", "Hf", "Hf", "Si", "Si", "Hf", "Hf", "Hf", "Hf", "Si", "Si", "Hf", "Hf", "Si", "Si", "Hf", "Hf", "Hf", "Hf"], "cartesian_positions_angstrom": [[0.72, 8.98, -10.496], [3.305, 6.432, -10.456], [-0.207, 3.447, -9.661], [-2.523, 5.724, -9.646], [-0.622, 7.643, -9.032], [1.92, 5.045, -8.977], [4.873, 5.232, -8.234], [2.245, 7.853, -8.225], [-1.298, 4.866, -8.145], [1.439, 2.544, -7.451], [-2.507, 5.087, -7.171], [-0.184, 5.034, -7.16], [-0.034, 7.666, -7.134], [2.519, 5.143, -7.068], [-0.004, 6.351, -6.38], [0.062, 1.268, -6.367], [2.559, 6.404, -6.349], [-0.026, 8.891, -6.33], [-2.597, 3.857, -6.319], [0.047, 3.889, -6.279], [-2.55, 6.321, -6.268], [2.54, 3.919, -6.246], [-1.23, 1.313, -5.496], [-1.289, 3.807, -5.443], [1.262, 8.941, -5.442], [1.299, 6.399, -5.422], [-1.274, 8.942, -5.417], [-3.856, 6.33, -5.402], [-1.303, 6.384, -5.402], [1.263, 3.888, -5.343], [-1.276, 2.559, -4.53], [1.274, 7.664, -4.522], [-1.282, 7.658, -4.511], [3.842, 5.12, -4.526], [-1.277, 5.102, -4.512], [1.275, 2.553, -4.491], [-3.845, 5.086, -4.498], [1.274, 5.146, -4.481], [5.101, 5.106, -3.614], [-0.006, 2.555, -3.605], [-2.556, 2.55, -3.615], [-2.557, 5.096, -3.609], [2.555, 2.556, -3.604], [2.57, 5.128, -3.612], [-0.009, 5.116, -3.6], [-0.001, 7.664, -3.61], [0.0, 1.278, -2.71], [0.0, 3.832, -2.71], [-2.555, 3.832, -2.71], [-2.555, 6.387, -2.71], [2.555, 3.832, -2.71], [2.555, 6.387, -2.71], [0.0, 6.387, -2.71], [0.0, 8.942, -2.71], [-3.832, 3.832, -1.807], [1.278, 1.278, -1.807], [3.832, 6.387, -1.807], [-1.278, 3.832, -1.807], [-1.278, 6.387, -1.807], [3.832, 3.832, -1.807], [1.278, 3.832, -1.807], [1.278, 6.387, -1.807], [-3.832, 5.11, -0.903], [1.278, 2.555, -0.903], [-1.278, 2.555, -0.903], [-1.278, 5.11, -0.903], [-1.278, 7.665, -0.903], [3.832, 5.11, -0.903], [1.278, 5.11, -0.903], [1.278, 7.665, -0.903], [-2.555, 2.555, 0.0], [-2.555, 5.11, 0.0], [5.11, 5.11, 0.0], [0.0, 2.555, 0.0], [0.0, 5.11, 0.0], [0.0, 7.665, 0.0], [2.555, 2.555, 0.0], [2.555, 5.11, 0.0], [-2.555, 3.832, 0.903], [-2.555, 6.387, 0.903], [0.0, 1.278, 0.903], [0.0, 3.832, 0.903], [0.0, 6.387, 0.903], [0.0, 8.942, 0.903], [2.555, 3.832, 0.903], [2.555, 6.387, 0.903], [3.832, 6.387, 1.807], [-1.278, 3.832, 1.807], [-3.832, 3.832, 1.807], [1.278, 1.278, 1.807], [1.278, 3.832, 1.807], [1.278, 6.387, 1.807], [-1.278, 6.387, 1.807], [3.832, 3.832, 1.807], [-1.278, 2.555, 2.71], [-1.278, 5.11, 2.71], [-3.832, 5.11, 2.71], [1.278, 2.555, 2.71], [1.278, 5.11, 2.71], [1.278, 7.665, 2.71], [-1.278, 7.665, 2.71], [3.832, 5.11, 2.71], [5.112, 5.108, 3.609], [-0.0, 2.561, 3.602], [2.555, 7.673, 3.602], [-2.569, 5.105, 3.608], [2.554, 2.557, 3.598], [2.57, 5.117, 3.604], [-0.0, 5.119, 3.6], [0.003, 7.66, 3.603], [-0.007, 3.845, 4.501], [2.581, 6.409, 4.509], [0.011, 6.393, 4.518], [2.572, 3.821, 4.507], [0.009, 1.282, 4.519], [-2.57, 6.391, 4.519], [0.009, 8.926, 4.519], [-2.565, 3.828, 4.53], [1.293, 3.852, 5.358], [1.313, 6.402, 5.38], [-1.289, 6.361, 5.395], [-1.293, 3.861, 5.4], [-1.256, 8.908, 5.398], [-1.254, 1.31, 5.398], [1.259, 1.271, 5.416], [1.266, 8.917, 5.441], [1.319, 5.113, 6.24], [3.85, 5.086, 6.283], [-1.298, 5.122, 6.296], [1.261, 2.58, 6.323], [1.281, 7.637, 6.369], [-3.849, 5.1, 6.364], [-1.244, 2.587, 6.356], [-1.273, 7.645, 6.366], [0.026, 2.944, 7.094], [2.579, 5.203, 7.101], [0.005, 5.224, 7.11], [-0.022, 10.192, 7.125], [-2.598, 7.535, 7.166], [0.033, 7.201, 7.197], [-2.56, 2.602, 7.338], [-2.532, 5.117, 7.36], [2.656, 6.348, 8.062], [0.083, 3.968, 8.091], [-2.612, 6.462, 8.156], [-2.543, 3.861, 8.222], [4.909, 5.096, 8.516], [3.686, 5.807, 9.093], [-1.336, 8.2, 9.106], [1.157, 5.41, 9.247], [-1.234, 3.309, 9.832], [-3.684, 5.65, 9.877], [1.569, 3.223, 10.683], [-0.99, 5.918, 10.684], [3.384, 5.256, 11.418], [0.849, 7.775, 11.423], [-2.335, 4.542, 12.164], [0.224, 1.983, 12.202], [0.469, 4.782, 12.656], [-2.088, 7.323, 12.696], [-2.097, 2.246, 13.668], [-4.635, 4.792, 13.661], [0.246, 7.114, 14.038], [2.795, 4.576, 14.033], [-1.664, 5.158, 14.886], [0.852, 2.646, 14.882], [1.476, 8.365, 15.749], [4.043, 5.807, 15.741], [1.268, 5.598, 16.119], [-1.301, 8.133, 16.099], [-1.303, 3.02, 17.089], [-3.766, 5.644, 17.026]]}, "structure_relaxed_in_r2scan": {"lattice_angstrom": [[5.11, 5.11, 0.0], [-5.11, 5.11, 0.0], [-4.352, -0.516, 28.174]], "species": ["Si", "Si", "Hf", "Hf", "Si", "Si", "Hf", "Hf", "N", "Hf", "B", "B", "B", "B", "N", "N", "N", "N", "N", "N", "N", "N", "B", "B", "B", "B", "B", "B", "B", "B", "N", "N", "N", "N", "N", "N", "N", "N", "B", "B", "B", "B", "B", "B", "B", "B", "N", "N", "N", "N", "N", "N", "N", "N", "B", "B", "B", "B", "B", "B", "B", "B", "N", "N", "N", "N", "N", "N", "N", "N", "B", "B", "B", "B", "B", "B", "B", "B", "N", "N", "N", "N", "N", "N", "N", "N", "B", "B", "B", "B", "B", "B", "B", "B", "N", "N", "N", "N", "N", "N", "N", "N", "B", "B", "B", "B", "B", "B", "B", "B", "N", "N", "N", "N", "N", "N", "N", "N", "B", "B", "B", "B", "B", "B", "B", "B", "N", "N", "N", "N", "N", "N", "N", "N", "B", "B", "B", "B", "B", "B", "B", "B", "N", "N", "N", "N", "N", "B", "Hf", "Hf", "Hf", "Hf", "Si", "Si", "Hf", "Hf", "Si", "Si", "Hf", "Hf", "Hf", "Hf", "Si", "Si", "Hf", "Hf", "Si", "Si", "Hf", "Hf", "Hf", "Hf"], "cartesian_positions_angstrom": [[0.84, 8.993, -10.534], [3.411, 6.44, -10.52], [-0.071, 3.493, -9.722], [-2.44, 5.722, -9.677], [-0.464, 7.623, -9.065], [2.023, 5.068, -9.02], [4.918, 5.203, -8.273], [2.42, 7.863, -8.166], [-1.266, 4.807, -8.153], [1.392, 2.53, -7.42], [-2.542, 5.098, -7.186], [-0.156, 5.015, -7.155], [-0.038, 7.661, -7.141], [2.539, 5.142, -7.094], [-0.009, 6.352, -6.39], [0.048, 1.268, -6.373], [2.542, 6.406, -6.364], [-0.037, 8.891, -6.36], [-2.594, 3.863, -6.313], [0.042, 3.884, -6.265], [-2.541, 6.312, -6.286], [2.539, 3.918, -6.275], [-1.23, 1.298, -5.503], [-1.29, 3.809, -5.437], [1.248, 8.936, -5.449], [1.295, 6.399, -5.429], [-1.282, 8.944, -5.432], [-3.859, 6.313, -5.406], [-1.31, 6.375, -5.404], [1.271, 3.898, -5.345], [-1.28, 2.551, -4.539], [1.272, 7.66, -4.531], [-1.285, 7.655, -4.527], [3.846, 5.116, -4.532], [-1.272, 5.103, -4.503], [1.276, 2.553, -4.51], [-3.85, 5.085, -4.497], [1.283, 5.15, -4.484], [5.1, 5.106, -3.616], [-0.006, 2.553, -3.618], [-2.555, 2.551, -3.626], [-2.558, 5.1, -3.613], [2.551, 2.553, -3.614], [2.571, 5.123, -3.617], [0.002, 5.115, -3.605], [-0.006, 7.667, -3.623], [0.0, 1.278, -2.71], [0.0, 3.832, -2.71], [-2.555, 3.832, -2.71], [-2.555, 6.387, -2.71], [2.555, 3.832, -2.71], [2.555, 6.387, -2.71], [0.0, 6.387, -2.71], [0.0, 8.942, -2.71], [-3.832, 3.832, -1.807], [1.278, 1.278, -1.807], [3.832, 6.387, -1.807], [-1.278, 3.832, -1.807], [-1.278, 6.387, -1.807], [3.832, 3.832, -1.807], [1.278, 3.832, -1.807], [1.278, 6.387, -1.807], [-3.832, 5.11, -0.903], [1.278, 2.555, -0.903], [-1.278, 2.555, -0.903], [-1.278, 5.11, -0.903], [-1.278, 7.665, -0.903], [3.832, 5.11, -0.903], [1.278, 5.11, -0.903], [1.278, 7.665, -0.903], [-2.555, 2.555, 0.0], [-2.555, 5.11, 0.0], [5.11, 5.11, 0.0], [0.0, 2.555, 0.0], [0.0, 5.11, 0.0], [0.0, 7.665, 0.0], [2.555, 2.555, 0.0], [2.555, 5.11, 0.0], [-2.555, 3.832, 0.903], [-2.555, 6.387, 0.903], [0.0, 1.278, 0.903], [0.0, 3.832, 0.903], [0.0, 6.387, 0.903], [0.0, 8.942, 0.903], [2.555, 3.832, 0.903], [2.555, 6.387, 0.903], [3.832, 6.387, 1.807], [-1.278, 3.832, 1.807], [-3.832, 3.832, 1.807], [1.278, 1.278, 1.807], [1.278, 3.832, 1.807], [1.278, 6.387, 1.807], [-1.278, 6.387, 1.807], [3.832, 3.832, 1.807], [-1.278, 2.555, 2.71], [-1.278, 5.11, 2.71], [-3.832, 5.11, 2.71], [1.278, 2.555, 2.71], [1.278, 5.11, 2.71], [1.278, 7.665, 2.71], [-1.278, 7.665, 2.71], [3.832, 5.11, 2.71], [5.113, 5.109, 3.615], [-0.004, 2.566, 3.605], [2.556, 7.669, 3.618], [-2.564, 5.105, 3.616], [2.553, 2.547, 3.601], [2.563, 5.111, 3.611], [-0.002, 5.111, 3.608], [0.004, 7.659, 3.612], [-0.01, 3.838, 4.502], [2.578, 6.398, 4.514], [-0.001, 6.389, 4.51], [2.567, 3.813, 4.504], [0.004, 1.287, 4.524], [-2.571, 6.384, 4.519], [-0.001, 8.931, 4.521], [-2.576, 3.829, 4.538], [1.284, 3.853, 5.363], [1.308, 6.394, 5.404], [-1.299, 6.373, 5.418], [-1.3, 3.868, 5.416], [-1.26, 8.896, 5.41], [-1.264, 1.312, 5.416], [1.259, 1.274, 5.433], [1.256, 8.914, 5.465], [1.314, 5.099, 6.251], [3.841, 5.079, 6.277], [-1.304, 5.129, 6.312], [1.25, 2.597, 6.325], [1.282, 7.624, 6.385], [-3.856, 5.101, 6.375], [-1.25, 2.595, 6.375], [-1.283, 7.632, 6.356], [0.016, 2.943, 7.116], [2.582, 5.118, 7.132], [-0.01, 5.186, 7.12], [-0.031, 10.16, 7.133], [-2.609, 7.59, 7.174], [0.031, 7.279, 7.278], [-2.568, 2.601, 7.356], [-2.552, 5.135, 7.384], [2.653, 6.331, 8.069], [0.066, 3.954, 8.128], [-2.638, 6.501, 8.156], [-2.571, 3.872, 8.255], [4.908, 5.148, 8.522], [3.704, 5.847, 9.095], [-1.309, 8.227, 9.146], [1.118, 5.448, 9.242], [-1.3, 3.373, 9.861], [-3.731, 5.736, 9.895], [1.585, 3.288, 10.727], [-0.983, 5.985, 10.733], [3.434, 5.306, 11.447], [0.885, 7.847, 11.462], [-2.312, 4.645, 12.236], [0.275, 2.052, 12.285], [0.502, 4.856, 12.668], [-2.036, 7.422, 12.737], [-2.044, 2.341, 13.683], [-4.592, 4.874, 13.732], [0.291, 7.189, 14.094], [2.82, 4.661, 14.095], [-1.61, 5.242, 14.958], [0.908, 2.732, 14.964], [1.568, 8.455, 15.804], [4.101, 5.929, 15.799], [1.332, 5.695, 16.199], [-1.233, 8.249, 16.161], [-1.226, 3.136, 17.194], [-3.724, 5.723, 17.092]]}}], "notes_on_the_results": {"notes": ["the search could add or remove atoms at the chemical potentials given, as if from a reservoir, and the interface energy includes what that gained; had the two crystals been their only source, with pure elements left over, the same cells would give 3.92 J/m², or less if those elements reacted in turn"]}, "run_times": ["structure search with the learned potential PET-MAD, 2 runs (172 to 197 atoms): 1,235 to 1,365 s each on 16 vCPUs (AMD EPYC).", "r²SCAN relaxation in our DFT code, 2 runs (172 to 197 atoms): 240 to 552 s each on 16 vCPUs (AMD EPYC, Intel Xeon).", "r²SCAN single point in our DFT code (197 atoms): 804 s on 16 vCPUs (AMD EPYC).", "r²SCAN single point in our DFT code (172 atoms): 127 s on 16 vCPUs (AMD EPYC)."]}